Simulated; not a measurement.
{"formula": "LaCo2Zn", "space_group": "R-3m", "property": "Bader charges", "method": {"name": "r²SCAN, with Bader's analysis of the density", "program": "our DFT code", "known_error": "In our tests on over 100 crystals, our DFT code's and VASP's mean charges of an element differed by 0.01 e in the median, and by about 0.3 e at most, in perchlorates, where our DFT code's match a calculation with all the electrons."}, "notes": ["A Bader charge is not an oxidation state: in a salt it's usually smaller, and in an alloy it also counts how the atoms share the space.", "Our own script averages the atoms' charges, and gives any maximum of the density on a bond between two like atoms of a non-metal or metalloid to those atoms.", "Electrons between the atoms, as in an electride, count as an atom's unless the density has a maximum there.", "The remaining notes are on the crystal's structure and ground state.", "r²SCAN puts the magnetic metals Cr, Fe and Co too low in energy beside many of their compounds, so one that has been made can seem unstable, most of all where that element is among its competing phases.", "r²SCAN can give a metal moments that are too large, or that the real one lacks, and can choose the wrong order."], "values": {"mean_charges_e": {"La": 1.31, "Co": -0.52, "Zn": -0.26}, "mean_basin_volumes_Å3": {"La": 25.5, "Co": 17.0, "Zn": 17.2}}, "structure": {"cell": {"a": 4.191, "c": 15.129}, "sites": [["La", "3a", 0, 0, 0], ["Co", "6c", 0, 0, 0.1804], ["Zn", "3b", 0, 0, 0.5]], "relaxed_in": "r²SCAN", "starting_structure": "a calculated one from the Alexandria database"}, "ground_state": {"method": "r²SCAN", "program": "our DFT code", "energy_above_hull_meV_per_atom": 95, "magnetic_order": "antiferromagnetic"}, "notes_on_the_results": {"notes": ["The remaining notes are on the crystal's structure and ground state.", "The crystal lies 95 meV per atom above another structure of this formula, one from Alexandria in space group Pmma."]}, "run_times": {"this_property": ["Our DFT code, r²SCAN single point with Bader charges (8 atoms, 1,728 k-points, spin-polarised): 44 s on 16 vCPUs (Intel Xeon)."]}}